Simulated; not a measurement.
{"formula": "CuMg(SeO3)2", "space_group": "C2/m", "property": "lattice thermal conductivity", "of": {"temperature_K": 600}, "method": {"name": "the phonons' Boltzmann equation with three-phonon, four-phonon and isotope scattering but none by spins, and wave-like tunnelling between branches, on forces from r²SCAN", "program": "The DFT code, phono3py 4.13 and FourPhonon 1.3, with our own scripts for the force constants", "known_error": "In our test of r²SCAN near 300 K on 7 crystals with such strongly damped phonons, it was typically a factor of 1.4 from the measured value, and mostly too low. None of those was a metal or a magnet, or held hydrogen."}, "notes": ["The crystal is taken as perfectly ordered, and any mixing of its elements on one kind of site, as in a solid solution, would usually lower the conductivity, and greatly if their masses differ widely.", "The conductivity is a mean over directions, for the perfect lattice as it is at 0 K, whether or not that survives to this temperature.", "The force constants were fitted to the forces in 70 randomly displaced supercells, with Born charges found by perturbation theory with PBEsol+U, on the crystal as relaxed in that, with a U of 7 eV on Cu.", "The strongest bonds set the cubic forces' share, which says little of a loosely held atom.", "The carriers' medians are weighted by the heat that each mode carries, and that of the free path needn't be the product of the other two. These medians follow whichever modes still carry the heat, so more scattering can raise them.", "The carriers' speed along a direction is only its part that way, and the figures that name no direction are of the mean.", "Branches are counted from the lowest at each wavevector.", "The phonons' mesh has 1,134 wavevectors, and a listed mode's share of the heat is that of all its equivalent wavevectors together. The modes nearest Γ also stand for the longer waves that the mesh misses, so their shares, and those of the lowest frequencies, depend on the mesh.", "Tunnelling between branches is in the conductivity, and is left out of the shares of the heat and of the medians.", "An element's sites are numbered in the order in which the structure lists them.", "The heat capacity and the diffusivity too are the vibrations' alone.", "Wavevectors q are in the reciprocal axes of the conventional cell.", "The remaining notes are on the crystal's structure and ground state.", "r²SCAN binds monovalent Cu in oxides too weakly against divalent Cu and the metal, by about 0.1 eV for each Cu atom in our test against measurement. So it makes Cu₂O unstable against CuO and Cu, though the real one is stable.", "r²SCAN can choose the wrong magnetic order, or give one to a crystal that really has none."], "caution": "Some of these results are doubtful; see the notes after them.", "structure": {"cell": {"a": 8.3, "b": 5.286, "c": 6.196, "beta": 93.5}, "sites": [["Cu", "2a", 0, 0, 0], ["Mg", "2c", 0, 0, 0.5], ["Se", "4i", 0.3442, 0, 0.7939], ["O", "4i", 0.2435, 0, 0.5587], ["O", "8j", 0.0221, 0.2484, 0.2308]], "relaxed_in": "r²SCAN", "starting_structure": "a calculated one from the Open Quantum Materials Database"}, "values": {"conductivity_W_per_m_K": 4.3, "conductivity_by_axis_W_per_m_K": {"a": 2.7, "b": 6.1, "c": 3.9}, "principal_conductivities_W_per_m_K": [2.2, 4.5, 6.1], "isotopically_pure_conductivity_W_per_m_K": 4.3, "conductivity_in_100_nm_grains_W_per_m_K": 3.3, "conductivity_by_axis_within_one_100_nm_grain_W_per_m_K": {"a": 2.1, "b": 4.8, "c": 3.0}, "frequency_below_which_heat_is_carried_in_100_nm_grains_cm-1": {"50%": 75, "90%": 267}, "percent_of_heat_by_the_lowest_three_branches_in_100_nm_grains": 68, "lattice_thermal_diffusivity_mm2_per_s": 1.5, "isochoric_heat_capacity_MJ_per_m3_K": 2.8, "heat_carriers": {"median_free_path_nm": 15, "median_speed_km_per_s": 2.6, "median_lifetime_ps": 5.1, "percent_of_heat_capacity_that_carries_half_the_heat": 1.3}, "heat_carriers_along_the_best_direction": {"median_speed_km_per_s": 2.5, "median_lifetime_ps": 4.3, "percent_of_heat_capacity_that_carries_half_the_heat": 0.76}, "heat_carriers_along_the_worst_direction": {"median_speed_km_per_s": 1.4, "median_lifetime_ps": 6.3, "percent_of_heat_capacity_that_carries_half_the_heat": 0.68}, "frequency_below_which_heat_is_carried_cm-1": {"50%": 63, "90%": 225}, "percent_of_heat_by_frequency_cm-1": {"0 to 50": 32, "50 to 100": 40, "100 to 150": 10, "150 to 200": 5, "200 to 250": 3, "250 to 300": 2, "300 to 350": 1, "350 to 400": 1, "over 400": 5}, "percent_of_heat_by_branch": {"1": 22, "2": 26, "3": 27, "4": 3, "5": 2, "6": 1, "7 to 30": 17}, "modes_that_carry_the_most_heat": [{"branch": 3, "at": "q = (1/7, 1/9, 0)", "equivalent_wavevectors": 4, "frequency_cm-1": 55, "speed_km_per_s": 6.7, "lifetime_ps": 13, "percent_of_heat": 2.8}, {"branch": 3, "at": "q = (0, 1/9, 0)", "equivalent_wavevectors": 2, "frequency_cm-1": 51, "speed_km_per_s": 7.0, "lifetime_ps": 18, "percent_of_heat": 2.6}, {"branch": 1, "at": "q = (1/7, 0, 0)", "equivalent_wavevectors": 2, "frequency_cm-1": 13, "speed_km_per_s": 2.8, "lifetime_ps": 120, "percent_of_heat": 2.1}, {"branch": 3, "at": "q = (0, 1/9, 1/9)", "equivalent_wavevectors": 4, "frequency_cm-1": 57, "speed_km_per_s": 6.3, "lifetime_ps": 9.0, "percent_of_heat": 1.7}, {"branch": 3, "at": "q = (1/7, 1/9, −1/9)", "equivalent_wavevectors": 4, "frequency_cm-1": 56, "speed_km_per_s": 6.3, "lifetime_ps": 9.7, "percent_of_heat": 1.6}, {"branch": 3, "at": "q = (1/7, 0, 0)", "equivalent_wavevectors": 2, "frequency_cm-1": 21, "speed_km_per_s": 4.2, "lifetime_ps": 38, "percent_of_heat": 1.5}, {"branch": 2, "at": "q = (0, 0, 1/9)", "equivalent_wavevectors": 2, "frequency_cm-1": 18, "speed_km_per_s": 3.3, "lifetime_ps": 56, "percent_of_heat": 1.5}, {"branch": 3, "at": "q = (0, 0, 1/9)", "equivalent_wavevectors": 2, "frequency_cm-1": 32, "speed_km_per_s": 5.2, "lifetime_ps": 21, "percent_of_heat": 1.4}], "heat_capacity_weighted_anharmonic_linewidth_percent_of_frequency": 4.5, "cubic_forces_at_classical_thermal_displacements_percent_of_harmonic": 23, "four_phonon_percent_of_heat_carrying_phonons_scattering": 13, "tunnelling_percent_of_conductivity": 11}, "ground_state": {"method": "r²SCAN", "program": "dft", "energy_above_hull_meV_per_atom": 38, "magnetic_order": "antiferromagnetic"}, "notes_on_the_results": {"notes": ["The direction of the lowest principal value lies 28° from a.", "The forces are those of the antiferromagnetic state that was calculated, at 0 K. Its spins then have less symmetry than the crystal, so the fit averages the force constants over their domains, and misses the harmonic forces by 0.6%. Heat that the spins carry is left out, and so is their scattering of phonons. That scattering would lower the lattice's part, above all where the spins are disordered. In our test at 300 K, MnF₂, MnO and MnTe, and NiO and Fe₂O₃ with a U, came out at 0.7 to 1.4 times their measured conductivities, but Cr₂O₃ at 3.4 times.", "The conductivity would be 15% higher without four-phonon scattering, and 1% lower in the relaxation-time approximation.", "Our own correction for the longest sound waves, which phono3py's mesh samples poorly, gives 10% of the conductivity.", "The grains' walls are taken to scatter every phonon. The conductivity in grains includes 0.45 W/(m K) of tunnelling, which was calculated again with the walls' scattering added to the modes' widths. The values by axis within one grain include tunnelling.", "Tunnelling isn't calculated again for the mean values without four-phonon scattering and with one isotope of each element, but is held at 0.45 W/(m K).", "By the fitted force constants, the lowest optical mode at Γ is 111 cm⁻¹, with 65% of its kinetic energy on Se and 35% on O (21% on O1 and 14% on O2); and the lowest mode of the waves that double the cell, at q = (0, 0, 1/2), is 53 cm⁻¹, moving the atoms mostly along a, with 52% of its kinetic energy on Se, 37% on O (21% on O2 and 16% on O1) and 11% on Mg. A mode can be low because its atoms are heavy, so these shares needn't show which atom is held most loosely.", "At 600 K its phonons are strongly damped. Heat then also shifts their frequencies, which is left out, and can change the value by a third or more.", "A separate calculation of its harmonic spectrum, by frozen waves, found no imaginary mode at its own wavevectors.", "The remaining notes are on the crystal's structure and ground state.", "Without a U, the gap in r²SCAN of a compound with moments on an open d shell can be several times too narrow."]}, "run_times": {"this_property": ["Drawing of randomly displaced supercells: 2 s on 4 vCPUs (AMD EPYC).", "r²SCAN single point, 74 runs (spin-polarised): from 13 s (60 atoms, 2×2×2 k-mesh) to 1.7 min (100 atoms, 18 k-points) on 16 vCPUs, summing to 44 min.", "PBEsol+U single point, 4 runs (20 atoms, spin-polarised): from 11 s (24 k-points, light settings) to 15 s (45 k-points) on 4 vCPUs (AMD EPYC), summing to 51 s.", "PBEsol+U single point (20 atoms, 160 k-points, spin-polarised): 19 s on 16 vCPUs (AMD EPYC).", "PBEsol+U search for the lowest filling of the orbitals, 2 runs (20 atoms, 12 k-points, spin-polarised, light settings): 7 to 16 s each on 4 vCPUs (AMD EPYC).", "PBEsol+U relaxation (20 atoms, 45 k-points, spin-polarised, 7 steps): 23 s on 16 vCPUs (AMD EPYC).", "PBEsol+U single point with band energies, 3 runs (20 atoms, 160 k-points, spin-polarised): from 20 s (bands at 15 k-points) to 32 s (bands at 170 k-points) on 16 vCPUs (AMD EPYC), summing to 75 s.", "PBEsol+U DFPT permittivity and Born charges with their ground state (20 atoms, 72 k-points, further k-points of its own for the field's response, spin-polarised): 52 s on 16 vCPUs (AMD EPYC).", "phono3py and FourPhonon, phonon Boltzmann transport with three-phonon scattering and randomly sampled four-phonon processes, after a fit of force constants to given forces (10 atoms, 1,134 three-phonon q-points): 12 min on 16 vCPUs (AMD EPYC).", "Together these used 16 vCPU-hours."]}}